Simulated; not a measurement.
{"formula": "Sr4CoIr3O12", "space_group": "P-1", "property": "magnetic moments under pressure", "method": {"name": "r²SCAN+U (U = 2.3 eV on Co), from cells of slightly less and more volume with the shape and atoms relaxed, at 0 K", "program": "dft", "known_error": "In our tests of r²SCAN on three strongly magnetic metals, the net moment's fall with pressure was within 12% of the measured one in two of them, but three times too small in YFe₂, and in 29 crystals whose d ln m/d ln V was 1 or more, another meta-GGA found no magnetic order in half, and typically differed by a factor of two in the rest."}, "notes": ["The values leave out spin–orbit coupling.", "The remaining notes are on the crystal's structure and ground state.", "The magnetic orders were compared without spin–orbit coupling, which is strong on Ir, and can change which is lowest.", "r²SCAN+U can choose the wrong magnetic order, or give one to a crystal that really has none."], "caution": "The crystal's structure or ground state is in some doubt; see the notes after the results.", "values": {"log_moment_slope_with_log_volume": 0.04, "hydrostatic_bulk_modulus_GPa": 166}, "structure": {"cell": {"a": 5.619, "b": 5.569, "c": 7.846, "alpha": 90.8, "beta": 90.16, "gamma": 89.98}, "sites": [["Sr", "2i", 0.0046, 0.5205, 0.2405], ["Sr", "2i", 0.5043, 0.0166, 0.2399], ["Co", "1a", 0, 0, 0], ["Ir", "1b", 0, 0, 0.5], ["Ir", "1e", 0.5, 0.5, 0], ["Ir", "1h", 0.5, 0.5, 0.5], ["O", "2i", 0.0452, 0.0043, 0.7425], ["O", "2i", 0.1932, 0.3051, 0.4764], ["O", "2i", 0.2485, 0.2639, 0.0232], ["O", "2i", 0.2662, 0.7533, 0.0257], ["O", "2i", 0.3039, 0.8071, 0.4722], ["O", "2i", 0.4403, 0.507, 0.7514]], "relaxed_in": "r²SCAN+U (U = 2.3 eV on Co)", "starting_structure": "a calculated one from the Materials Project"}, "ground_state": {"method": "r²SCAN+U", "program": "dft", "energy_above_hull_meV_per_atom": 22, "magnetic_order": "ferromagnetic"}, "notes_on_the_results": {"notes": ["With 2% less and more volume (steps of 0.02 in ln V), and the shape and atoms relaxed, in the same magnetic order, the pressure changes by +3.47 and −3.15 GPa, which is a bulk modulus of 166 GPa. Each 1% of volume changes a by 0.30%, b by 0.43% and c by 0.27%, and the angles too.", "The integral of the spin density's size, which is 0.41 μB per atom, changes by −0.07% when squeezed and by +0.07% when stretched, so d ln m/d ln V is 0.04. The net moment changes by −0.001 and 0.000 μB per formula unit.", "The remaining notes are on the crystal's structure and ground state.", "The crystal comes out as a metal with its U, which suits insulators: a U favours moments, and an order of charges or orbitals that would open a gap can be missed.", "Spin–orbit coupling takes the ground state's density of states at the Fermi level from 0.15 to 0.37 per eV per atom."]}, "run_times": {"this_property": ["r²SCAN+U relaxation in a fixed cell, 11 runs (20 atoms, 350 k-points, spin-polarised): from 2.4 min (3 steps) to 5.1 min (6 steps) on 16 vCPUs (AMD EPYC), summing to 38 min."]}}